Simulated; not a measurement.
{"material": "amorphous La₄₄Ca₃₀Ti₂₆", "nominal_atomic_percent": {"Ca": 30.0, "La": 44.0, "Ti": 26.0}, "how_its_cells_were_made": "The learned potential PET-MAD-S 1.6 cooled 6 melts of about 100 atoms (starting temperature 1600 to 1800 K) at 17 to 20 K/ps, with its pressure corrected to DFT's, to 45% of their starting temperature, and then to 300 K in a few ps. VASP, in r²SCAN at one k-point, without spin, then relaxed each glass's atoms and volume at 0 K. So fast a quench leaves more disorder than a real glass has, and the composition may really crystallise or unmix.", "caution": "Some of these results are doubtful; see the notes after them.", "cell": "Number 5 of 6. One cell's values scatter about the glass's.", "atoms_in_the_cell": {"Ca": 30, "La": 44, "Ti": 26}, "structure": {"method": "A learned potential's quench, relaxed in r²SCAN by VASP.", "cubic_cell_side_angstrom": 15.005, "positions_angstrom": {"Ca": [[8.73, 14.08, 11.41], [10.17, 9.67, 10.7], [2.46, 11.05, 2.83], [7.52, 8.98, 7.8], [6.27, 12.77, 2.41], [4.39, 5.26, 5.52], [5.99, 11.46, 10.15], [7.94, 10.58, 13.34], [14.83, 11.7, 8.46], [13.84, 9.62, 11.51], [12.61, 0.9, 6.26], [14.67, 7.69, 2.04], [2.52, 10.52, 10.77], [5.01, 9.99, 0.41], [12.16, 13.64, 9.94], [9.34, 14.23, 4.72], [2.88, 10.53, 6.58], [7.12, 4.53, 3.06], [12.34, 7.08, 5.0], [6.7, 1.69, 5.34], [5.5, 8.77, 4.15], [3.88, 14.75, 11.29], [4.04, 7.67, 8.35], [6.5, 14.5, 8.11], [9.7, 1.43, 8.33], [7.23, 4.6, 7.84], [1.29, 2.06, 5.57], [6.19, 11.84, 5.91], [8.56, 7.03, 5.08], [9.34, 12.25, 8.07]], "La": [[9.4, 7.03, 13.25], [12.53, 6.08, 10.91], [14.93, 11.35, 14.95], [12.21, 11.23, 2.43], [11.47, 12.12, 13.28], [12.89, 4.25, 7.83], [10.16, 3.69, 5.4], [1.46, 6.5, 11.24], [9.65, 13.33, 0.9], [13.6, 3.59, 4.14], [5.1, 8.06, 12.26], [10.8, 2.18, 2.52], [10.44, 6.49, 8.4], [2.87, 14.03, 7.99], [3.73, 2.48, 3.31], [7.79, 1.33, 1.63], [11.85, 9.38, 7.59], [8.53, 9.48, 1.73], [1.49, 4.52, 8.02], [0.14, 0.95, 9.08], [10.56, 6.23, 1.94], [3.49, 6.59, 1.86], [12.36, 2.22, 10.99], [4.3, 4.91, 10.52], [1.12, 6.92, 5.22], [0.25, 13.75, 5.13], [2.98, 12.95, 14.52], [14.6, 10.1, 5.0], [9.33, 4.02, 11.36], [6.68, 6.58, 0.29], [9.72, 10.42, 4.62], [6.69, 2.03, 10.53], [3.76, 14.37, 4.42], [14.03, 6.49, 13.78], [0.46, 13.37, 11.96], [1.95, 8.51, 13.97], [11.18, 4.51, 14.45], [11.67, 9.14, 14.72], [14.81, 7.76, 8.23], [12.3, 12.38, 6.01], [10.35, 1.21, 13.72], [6.25, 14.01, 14.02], [4.09, 2.25, 8.03], [7.48, 6.93, 10.72]], "Ti": [[0.54, 1.36, 12.45], [1.71, 3.71, 13.19], [12.49, 14.4, 3.27], [0.75, 2.47, 0.7], [6.47, 4.48, 12.85], [4.73, 0.71, 1.01], [13.1, 14.99, 13.13], [14.84, 13.23, 2.32], [13.94, 3.27, 13.57], [2.13, 0.07, 1.78], [13.05, 1.55, 0.5], [8.39, 4.0, 14.82], [1.27, 5.38, 0.32], [1.2, 4.41, 2.76], [2.71, 1.08, 14.27], [13.73, 4.29, 1.17], [3.15, 3.57, 0.67], [14.97, 3.62, 10.93], [0.21, 14.81, 14.93], [7.27, 1.95, 13.48], [3.88, 5.35, 13.73], [2.36, 2.58, 10.74], [4.46, 2.64, 12.89], [14.7, 0.94, 2.64], [5.77, 3.33, 0.2], [12.8, 13.79, 0.67]]}}, "density": {"method": "The volume that VASP's r²SCAN gave after the learned potential's quench.", "known_error": "Against 31 measured amorphous metals it was 3% high on average, and its root-mean-square error in a change was 9%.", "g_per_cm3": 4.21}, "resistivity": {"method": "Calculated by the Kubo–Greenwood formula, in r²SCAN without spin, by our plane-wave PAW DFT code, at 500 eV on a shifted 3×3×3 mesh. The formula's delta function is broadened to a half-width of 0.1 eV at 1/e of its height. The conductivity is averaged over the axes. The structure is VASP's relaxed one, with no thermal motion, so the temperature enters only by the Fermi function. Spin–orbit coupling, localisation beyond the cell, and a real sample's impurities, voids and surfaces are left out.", "known_error": "It narrowly missed our bar on 93 measured amorphous metals with under 40% of Mn, Fe and Co. It was about 10% low on average, and the root-mean-square error of the logarithm was 26% (32% among films), against 53% for one constant. By a split made afterwards, the 71 that are based on transition metals give 21% against 28%, with 83% of clearly different pairs in the right order, where our bar is 85%. All ten that measure over 300 µΩ cm came out at 0.4 to 0.7 of that. Only one of the 93 held nitrogen, and none was a boride or phosphide of an early transition metal.", "at_300_k_microohm_cm": 187.0, "at_other_broadenings_microohm_cm": {"0.05 eV": 191.0, "0.2 eV": 184.0, "0.4 eV": 175.0}, "notes_on_the_results": {"cautions": ["Among the checked alloys that were calculated at 100 to 200 µΩ cm, one constant did as well as this method (22%), so a small difference from another such alloy may not be real."]}}, "density_of_states": {"method": "Our sums over the same levels, in r²SCAN without spin, by our plane-wave PAW DFT code, each broadened by exp(−x²/s²) with s = 0.15 eV, and counting both spins.", "known_error": "It wasn't checked against measurements. A measured Sommerfeld coefficient is larger than the bare one, by the electrons' coupling to vibrations and spins.", "at_the_fermi_level_per_ev_and_atom": 1.3}, "notes_on_the_results": {"caution": ["Some or all of this alloy's cells have partly unmixed, into domains about as wide as a cell. So the values can depend on the cell's size, and needn't be a uniform glass's."]}, "run_times": ["r²SCAN ground state and Kubo–Greenwood sums in our DFT code (100 atoms): 425 s on 60 vCPUs (Intel Xeon)."]}